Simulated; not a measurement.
{"formula": "AgNb3O8", "space_group": "Ibam", "property": "point defect", "of": {"defect": "interstitial O"}, "method": {"name": "HSE06 supercell at one k-point, with the atoms held where r²SCAN left them after a search in PBEsol, and corrected for its size", "program": "VASP 6.6.1, with our DFT code for the band gap and the permittivities, and pydefect 0.10.1 for the correction", "known_error": "This sort of defect wasn't checked systematically, but donors' levels deeper than 0.1 eV were 0.3 eV from measured ones on average, and anion vacancies' 0.5 eV."}, "notes": ["Charges from +2 to −2 were calculated, in a supercell of 96 atoms whose images lie 10.2 Å apart. There, at one k-point, VASP relaxed 16 defect structures with PBEsol, and then, with r²SCAN, the best at each charge that the defect held. A relaxation stops, often at its first step in the second functional, once it is predicted to gain under 4 meV more in the first or 8 meV in the second, and that gain is counted. One that runs out of steps may have up to 50 meV left. The size correction (after Kumagai and Oba) uses a static permittivity of 24 to 75 by axis.", "Each charge's spin was chosen in PBEsol, at a k-point that splits degenerate levels, so a higher one may be the true one. Only a few of its possible places were calculated, so a lower one may have been missed. Only the nearest neighbours are listed, so longer bonds may be left out.", "In such a compound of Nb, HSE06's gap may be too wide as well as too narrow, and the levels' depths err with it.", "The remaining notes are on the crystal's structure and ground state.", "The measured crystal that matches it was made under high pressure, and may be only metastable at normal pressure.", "A real form can lie above another if it is made at high pressure or temperature. DFT can also misrank two forms, as r²SCAN puts rutile above anatase, and hcp Co above bcc.", "r²SCAN puts Cu's and Ag's filled d levels too high, so such a compound's gap is typically 0.8 to 1.5 eV too narrow, and can close."], "caution": "Some of these results are doubtful; see the notes after them.", "values": {"host_band_gap_eV": 3.04, "stable_charges": [1, 0, -2], "transition_levels": [{"charges": "+1/0", "above_valence_band_eV": 0.75, "below_conduction_band_eV": 2.29}, {"charges": "0/-2", "above_valence_band_eV": 1.83, "below_conduction_band_eV": 1.21}]}, "structure": {"cell": {"a": 7.399, "b": 10.355, "c": 7.049}, "sites": [["Ag", "4a", 0, 0, 0.25], ["Nb", "4b", 0.5, 0, 0.25], ["Nb", "8j", 0.245, 0.2338, 0], ["O", "8j", 0.0125, 0.1682, 0], ["O", "8j", 0.1094, 0.5746, 0], ["O", "16k", 0.1925, 0.3581, 0.1994]], "relaxed_in": "r²SCAN", "starting_structure": "a measured one from the Crystallography Open Database"}, "ground_state": {"method": "r²SCAN", "program": "our DFT code", "energy_above_hull_meV_per_atom": 9, "magnetic_order": "none"}, "notes_on_the_results": {"notes": ["VASP then ran HSE06 on four of the defect's structures and on the perfect cell, with the atoms held. Those are the states that were stable in r²SCAN or might become so, and the hybrid hasn't tested any other charge. The valence-band top is the perfect cell's highest level, moved by r²SCAN's step from its k-point to the true top, and the gap of 3.0 eV is HSE06's by our DFT code.", "As the Fermi level rises through the gap, the defect's charge goes from +1 to 0, then −2. (+1/0) lies 0.75 eV above the valence-band top and 2.29 eV below the conduction-band bottom. (0/−2) lies 1.83 eV above the valence-band top and 1.21 eV below the conduction-band bottom. It takes more than one electron at once (negative U), and there the charge −1 lies 0.62 eV higher.", "Counting from the valence-band top, the study from r²SCAN's energies, in the same gap, has (+1/0) at 1.11 eV; (0/−2) at 1.64 eV.", "At a charge of −2, it has 3 Nb at 2.03 to 2.10 Å and 4 O at 2.21 to 2.38 Å. At a charge of 0, it has 1 O at 1.49 Å, and one O atom has moved 0.7 Å away from it. At a charge of +1, with one unpaired electron and 74% of the atoms' spin on one O and two Ag, it has 1 O at 1.43 Å.", "At a charge of +1, HSE06 leaves a force of 1.9 eV/Å, net of any in the perfect cell, on an atom, so that state might gain up to some tenths of an eV by relaxing.", "The remaining notes are on the crystal's structure and ground state.", "The crystal lies 9 meV per atom above another structure of this formula, one built by analogy with a form of AgTa₃O₈, in space group P2_1/c."]}, "run_times": {"this_property": ["Our DFT code, r²SCAN single point (24 atoms, 45 k-points): 9 s on 4 vCPUs (Intel Xeon).", "Our DFT code, HSE06 single point with band energies (24 atoms, 45 k-points, bands at 2 k-points): 2.2 min on 16 vCPUs (Intel Xeon).", "Our DFT code, r²SCAN single point with band energies (24 atoms, 4×4×4 k-mesh, bands at 4 k-points): 19 s on 4 vCPUs (Intel Xeon).", "Our DFT code, r²SCAN DFPT Γ-point phonons, permittivity and Born charges with their ground state (24 atoms, 72 k-points, 192-point k-mesh for the field's response in a reduced basis): 39 min on 16 vCPUs (Intel Xeon).", "pydefect, finite-size charge corrections, 26 runs: 2 to 12 s each on 4 vCPUs (AMD EPYC), summing to 1.9 min.", "Its runs, timed or not, include those on the perfect crystal, and the semilocal search for the defect's structures."]}}